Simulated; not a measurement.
{"formula": "AgSbTe", "space_group": "C2/m", "property": "Bader charges", "method": {"name": "r²SCAN+rVV10, with Bader's analysis of the density", "program": "our DFT code", "known_error": "In our tests on over 100 crystals, our DFT code's and VASP's mean charges of an element differed by 0.01 e in the median, and by about 0.3 e at most, in perchlorates, where our DFT code's match a calculation with all the electrons."}, "notes": ["A Bader charge is not an oxidation state: in a salt it's usually smaller, and in an alloy it also counts how the atoms share the space.", "Our own script averages the atoms' charges, and gives any maximum of the density on a bond between two like atoms of a non-metal or metalloid to those atoms.", "Electrons between the atoms, as in an electride, count as an atom's unless the density has a maximum there.", "The values leave out spin–orbit coupling."], "structure": {"cell": {"a": 7.79, "b": 4.579, "c": 9.373, "beta": 89.98}, "sites": [["Ag", "4i", 0.1852, 0, 0.0618], ["Sb", "4i", 0.1776, 0, 0.5801], ["Te", "4i", 0.4301, 0, 0.8048]], "relaxed_in": "r²SCAN+rVV10", "starting_structure": "a calculated one from the Alexandria database"}, "values": {"mean_charges_e": {"Ag": 0.12, "Sb": 0.17, "Te": -0.28}, "mean_basin_volumes_Å3": {"Ag": 20.4, "Sb": 31.0, "Te": 32.2}}, "ground_state": {"method": "r²SCAN+rVV10", "program": "our DFT code", "energy_above_hull_meV_per_atom": 50, "magnetic_order": "none"}, "run_times": {"this_property": ["Our DFT code, r²SCAN+rVV10 single point with Bader charges (6 atoms, 512 k-points): 12 s on 16 vCPUs (AMD EPYC)."]}}